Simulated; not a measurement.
{"material": "amorphous SiO₂/largely crystalline HfO₂ with an oxide layer of 75% Tm and 25% C", "family": "dipole layers between amorphous silica and largely crystalline hafnia", "design": {"dopant": "Tm", "codopant": "C", "share": 25}, "added_cations_1e14_per_cm2": {"C": 1.81, "Tm": 5.44}, "method": "Learned potentials made this structure. NEP89 quenched the two films, and PET-MAD relaxed them, and then, with every mass set to 25 u, melted the middle of the stack at 5000 K, held it at 3200 K for 4.5 ps, cooled it to 1400 K in 9 ps and then to 100 K, and relaxed it. r²SCAN in our DFT code at 500 eV (PAW, Γ point, dipole correction) then relaxed it for up to 12 steps, towards 0.12 eV/Å. Atoms tagged 0 stayed where the potentials put them, and those tagged 2 moved as one body. The undoped stacks' and crystalline oxides' values were calculated beforehand in our DFT code, with the same PAW files. A threshold shift is the vacuum step of a blank, which is the same stack with a layer of HfO₂, less this stack's. The learned potential is poor for open 4f shells, so it melted Lu in place of Tm, and only the DFT relaxation tells the two apart. There Tm is trivalent, with its 4f electrons held in the core, so their levels are left out of the gap. In trials with C alone, no chain of bonds joined the silica to the hafnia in 12 of 16 cells. The shift of such a cell is that of two separate faces with the oxide between them, and not of a bonded gate stack. About half of the carbon was free CO₂.", "check_against_measurements": "This method missed its check: for six elements, differences between mean shifts were 0.32 V off, where 0.25 was allowed and predicting no change gives 0.44. That supports a large change's direction, and not its size. The other quantities are unchecked. No measured shift was compared for C. No measured shift was compared for Tm.", "limits": "There is no silicon channel, gate metal or fixed charge, and the layer was put at the interface by hand. The potentials have no explicit long-range electrostatics. PET-MAD's energies favour large dipoles more than r²SCAN's do, so it probably exaggerates differences between layers. The slab's free faces can set its gap. The melt's height is fixed by an assumed volume for each oxide, which the added thickness mostly repeats.", "note": "This is one small glass. Its step scatters from glass to glass by 0.6 to 1.2 V, depending on the layer, so only the mean of many is a prediction. A state's shares are as our DFT code divides it among the atoms, and another division would give other shares.", "caution": "Some of these results are doubtful; see the notes after them.", "zero_of_the_shifts": "The blank only adds HfO₂ to HfO₂, which should shift nothing, yet its vacuum step lies 0.26 ± 0.05 V from that of the stack with no layer, for an unknown cause. So the zero of these shifts is unsure by about that much, and those from the blank were mostly more negative than the measured ones.", "threshold_shift_of_all_cells_V": {"mean": -0.318, "standard_error": 0.092, "cells": 124, "mean_from_the_stack_with_no_layer": -0.047}, "r2SCAN": {"vacuum_step_hafnia_less_silica_eV": -0.811, "slab_gap_eV": 3.877, "highest_filled_state_shares": {"O": 0.93, "Si": 0.0, "Hf": 0.07, "Tm": 0.0, "C": 0.0}, "lowest_empty_state_shares": {"O": 0.52, "Si": 0.02, "Hf": 0.36, "Tm": 0.09, "C": 0.01}, "threshold_shift_V": -0.808, "largest_force_left_eV_per_angstrom": 1.156, "dopants": {"C": {"effective_coordination_number": 2.98, "oxygen_bond_angstrom": 1.293, "share_of_its_oxygens_on_Si": 0.17, "share_of_its_oxygens_on_Hf": 0.33}, "Tm": {"effective_coordination_number": 5.29, "oxygen_bond_angstrom": 2.234, "share_of_its_oxygens_on_Si": 0.52, "share_of_its_oxygens_on_Hf": 0.52}}, "Si_O_Si_bridges": 39, "oxygens_on_one_Si": 18, "O_O_bonds": 0}, "structure_from_the_learned_potentials": {"cell_angstrom": [10.5, 10.5, 30.0], "elements": "O O O O O O Si Si O Si Si O Si Si O O O Si O O O O O Si O Si O O O O O O Si O O Si Si Si O Si O O O O Si O O O Si O O Si Si Si O Si O O O Si O Si O O O Si O O O Si O O O Hf O Hf O O Hf O O O O O Hf Hf O O O O O O Hf O Hf O O O O Hf O O O O O O Hf Hf Hf Hf O O Hf O O O Hf Hf O O O Hf O O O Hf Hf Hf O Hf O O O Hf Hf O O Hf O O O O O Hf Tm Tm O O O O Tm C O O Tm O O Tm O O O O Tm O C", "tags": "010010110101110000001111100001100101110110010101000011100010001111111111211221122212122212112112111122211112121122222122212122222121121112112111111111111111111111111", "positions_angstrom": [[6.141, 8.973, 7.675], [7.876, 5.814, 12.678], [9.391, 1.949, 9.435], [10.166, 5.298, 6.629], [1.18, 7.986, 10.302], [6.963, 2.756, 8.788], [8.355, 3.22, 9.569], [0.31, 2.245, 13.627], [1.742, 6.793, 5.857], [4.69, 8.849, 10.87], [8.683, 5.002, 7.235], [1.58, 6.172, 12.292], [5.1, 4.507, 16.82], [5.69, 3.124, 11.946], [5.403, 3.307, 6.83], [3.148, 7.397, 8.034], [1.824, 9.548, 8.358], [3.17, 6.574, 6.629], [3.683, 3.306, 8.808], [4.172, 9.455, 9.424], [6.01, 9.663, 11.38], [6.419, 3.64, 17.181], [9.813, 6.318, 11.015], [3.135, 2.79, 10.288], [4.972, 7.239, 10.669], [0.199, 6.823, 6.379], [8.494, 9.266, 6.951], [4.538, 7.1, 5.901], [6.724, 8.22, 5.38], [4.242, 2.54, 11.481], [2.283, 4.072, 10.882], [7.877, 6.436, 7.014], [0.592, 8.653, 8.945], [2.315, 1.418, 10.248], [10.077, 9.801, 9.428], [8.99, 0.412, 9.93], [0.524, 7.199, 11.618], [6.97, 0.363, 11.97], [7.638, 0.006, 9.189], [8.386, 5.564, 11.202], [5.648, 4.612, 11.211], [3.407, 5.007, 6.881], [8.854, 4.558, 8.808], [3.329, 4.601, 13.341], [5.357, 8.448, 6.318], [3.764, 3.661, 16.967], [4.016, 9.436, 6.66], [2.928, 5.984, 15.584], [8.147, 7.855, 6.169], [7.968, 3.675, 6.55], [6.979, 1.038, 6.842], [7.304, 10.127, 7.663], [3.954, 5.618, 14.413], [5.765, 5.882, 10.193], [8.545, 0.179, 11.477], [4.506, 4.257, 7.796], [0.11, 7.644, 7.781], [5.345, 5.358, 8.71], [6.848, 0.286, 13.598], [3.329, 9.028, 8.108], [9.567, 7.525, 5.401], [6.842, 2.643, 7.178], [8.375, 3.907, 11.044], [7.878, 8.29, 14.48], [3.503, 9.146, 11.989], [8.774, 0.968, 17.002], [4.693, 6.916, 13.771], [3.079, 8.078, 17.567], [7.338, 6.269, 10.168], [1.996, 4.597, 12.377], [0.271, 8.464, 12.586], [0.869, 3.681, 13.08], [10.333, 3.562, 24.618], [3.156, 9.354, 19.323], [8.75, 7.777, 19.662], [10.331, 10.252, 23.093], [5.081, 9.134, 22.806], [2.09, 8.045, 20.235], [5.266, 1.15, 20.441], [5.08, 6.412, 22.606], [5.082, 3.882, 22.796], [6.829, 3.563, 24.616], [3.366, 0.226, 20.95], [8.581, 9.137, 22.8], [3.308, 2.067, 18.083], [6.831, 5.001, 23.087], [10.334, 6.368, 24.558], [10.329, 1.119, 24.57], [8.449, 4.757, 18.931], [1.58, 9.132, 22.801], [7.124, 2.315, 20.042], [5.023, 8.51, 19.266], [1.58, 7.66, 24.19], [2.957, 1.102, 16.234], [5.141, 7.81, 17.539], [8.582, 3.887, 22.804], [10.405, 5.266, 20.893], [2.765, 0.369, 14.155], [4.711, 2.914, 19.517], [6.942, 9.792, 15.329], [5.089, 1.161, 22.609], [8.581, 6.415, 22.604], [3.328, 8.808, 24.62], [6.843, 10.459, 20.938], [1.324, 5.74, 18.474], [1.348, 1.924, 14.975], [1.598, 6.884, 16.784], [1.581, 2.413, 24.195], [8.614, 0.964, 20.503], [5.08, 7.661, 24.193], [10.399, 5.061, 16.368], [1.856, 0.354, 18.802], [10.333, 4.999, 23.087], [3.332, 6.366, 24.562], [1.586, 6.41, 22.604], [10.329, 8.81, 24.617], [3.331, 10.246, 23.092], [8.879, 8.695, 17.972], [6.83, 6.369, 24.561], [6.831, 8.81, 24.619], [8.582, 1.167, 22.609], [1.268, 1.341, 20.457], [1.583, 3.88, 22.8], [10.338, 10.451, 20.946], [3.332, 3.56, 24.617], [3.332, 4.998, 23.087], [8.58, 7.665, 24.189], [5.083, 2.415, 24.191], [3.334, 1.118, 24.561], [6.504, 4.0, 19.276], [1.577, 1.16, 22.612], [1.679, 8.305, 15.166], [8.324, 5.058, 15.456], [6.831, 10.253, 23.094], [8.603, 6.039, 20.501], [9.526, 2.343, 17.136], [7.122, 8.414, 17.151], [8.582, 2.414, 24.195], [4.537, 0.522, 18.655], [5.295, 5.048, 15.273], [6.836, 1.12, 24.569], [7.291, 1.148, 16.291], [1.844, 2.877, 19.16], [1.786, 6.126, 20.456], [6.906, 6.443, 14.231], [7.536, 2.981, 15.015], [6.815, 5.179, 20.887], [10.022, 2.372, 20.109], [9.334, 2.425, 14.198], [5.114, 8.993, 15.668], [3.479, 8.762, 14.226], [9.576, 5.479, 15.492], [6.152, 3.314, 13.476], [3.26, 5.107, 20.998], [10.137, 8.524, 14.654], [9.937, 6.36, 14.652], [0.532, 1.019, 12.635], [10.408, 3.859, 18.43], [10.276, 7.809, 16.955], [6.627, 1.854, 11.42], [5.267, 5.794, 17.84], [8.691, 0.2, 18.498], [1.712, 10.362, 11.443], [9.186, 10.106, 16.118], [2.372, 1.119, 15.106]]}, "structure_after_r2SCAN": {"cell_angstrom": [10.5, 10.5, 30.0], "elements": "O O O O O O Si Si O Si Si O Si Si O O O Si O O O O O Si O Si O O O O O O Si O O Si Si Si O Si O O O O Si O O O Si O O Si Si Si O Si O O O Si O Si O O O Si O O O Si O O O Hf O Hf O O Hf O O O O O Hf Hf O O O O O O Hf O Hf O O O O Hf O O O O O O Hf Hf Hf Hf O O Hf O O O Hf Hf O O O Hf O O O Hf Hf Hf O Hf O O O Hf Hf O O Hf O O O O O Hf Tm Tm O O O O Tm C O O Tm O O Tm O O O O Tm O C", "tags": "010010110101110000001111100001100101110110010101000011100010001111111111211221122212122212112112111122211112121122222122212122222121121112112111111111111111111111111", "positions_angstrom": [[6.141, 8.973, 7.675], [7.779, 5.405, 12.972], [9.391, 1.949, 9.435], [10.166, 5.298, 6.629], [1.115, 7.738, 10.16], [6.963, 2.756, 8.788], [8.357, 3.221, 9.566], [0.397, 2.421, 13.707], [1.742, 6.793, 5.857], [4.701, 8.797, 10.828], [8.683, 5.002, 7.235], [1.578, 6.33, 12.374], [5.235, 4.839, 16.574], [5.505, 3.036, 11.89], [5.403, 3.307, 6.83], [3.148, 7.397, 8.034], [1.824, 9.548, 8.358], [3.17, 6.574, 6.629], [3.683, 3.306, 8.808], [4.172, 9.455, 9.424], [6.062, 9.574, 11.278], [6.542, 3.968, 16.921], [9.676, 6.36, 11.376], [3.003, 2.909, 10.262], [4.892, 7.192, 10.604], [0.199, 6.823, 6.379], [8.494, 9.266, 6.951], [4.538, 7.1, 5.901], [6.724, 8.22, 5.38], [4.02, 2.467, 11.5], [2.404, 4.355, 10.822], [7.877, 6.436, 7.014], [0.592, 8.653, 8.945], [1.982, 1.66, 10.271], [10.077, 9.801, 9.428], [9.002, 0.416, 9.917], [0.501, 7.281, 11.607], [6.869, 0.404, 11.804], [7.638, 0.006, 9.189], [8.32, 5.451, 11.452], [5.503, 4.511, 11.155], [3.407, 5.007, 6.881], [8.854, 4.558, 8.808], [3.529, 4.924, 13.257], [5.357, 8.448, 6.318], [3.841, 4.08, 16.557], [4.016, 9.436, 6.66], [3.362, 6.829, 15.153], [8.147, 7.855, 6.169], [7.968, 3.675, 6.55], [6.979, 1.038, 6.842], [7.304, 10.127, 7.663], [4.331, 6.024, 14.113], [5.712, 5.826, 10.228], [8.486, 0.262, 11.458], [4.506, 4.257, 7.796], [0.11, 7.644, 7.781], [5.345, 5.358, 8.71], [6.584, 0.494, 13.396], [3.329, 9.028, 8.108], [9.567, 7.525, 5.401], [6.842, 2.643, 7.178], [8.4, 3.842, 11.068], [8.07, 8.939, 14.1], [3.549, 9.164, 11.951], [8.873, 1.49, 16.755], [5.193, 7.232, 13.453], [3.274, 8.508, 17.287], [7.284, 6.209, 10.437], [2.151, 4.801, 12.352], [0.381, 8.721, 12.35], [1.132, 3.716, 13.014], [10.456, 4.063, 24.294], [3.372, 9.828, 18.98], [8.922, 8.298, 19.396], [10.454, 10.753, 22.768], [5.204, 9.635, 22.481], [2.353, 8.557, 19.98], [5.412, 1.678, 20.148], [5.203, 6.913, 22.282], [5.205, 4.383, 22.472], [6.952, 4.064, 24.291], [3.485, 0.742, 20.624], [8.704, 9.638, 22.476], [3.469, 2.494, 17.762], [6.954, 5.502, 22.762], [10.456, 6.869, 24.234], [10.452, 1.62, 24.245], [8.568, 5.276, 18.628], [1.703, 9.633, 22.477], [7.243, 2.867, 19.852], [5.252, 8.95, 18.948], [1.703, 8.161, 23.866], [3.374, 1.337, 15.913], [5.321, 8.118, 17.301], [8.705, 4.388, 22.48], [10.54, 5.771, 20.539], [2.912, 0.608, 13.866], [4.839, 3.406, 19.145], [7.051, 10.266, 15.134], [5.212, 1.662, 22.284], [8.704, 6.916, 22.279], [3.451, 9.309, 24.296], [6.964, 10.972, 20.623], [1.523, 6.231, 18.165], [1.537, 2.068, 14.956], [1.749, 7.369, 16.477], [1.704, 2.914, 23.87], [8.742, 1.49, 20.195], [5.203, 8.162, 23.868], [10.741, 5.652, 16.004], [2.037, 0.794, 18.444], [10.456, 5.5, 22.762], [3.454, 6.867, 24.238], [1.708, 6.91, 22.28], [10.452, 9.31, 24.293], [3.454, 10.747, 22.768], [9.005, 9.16, 17.687], [6.953, 6.87, 24.237], [6.954, 9.311, 24.294], [8.705, 1.668, 22.285], [1.426, 1.77, 20.125], [1.706, 4.381, 22.476], [10.461, 10.938, 20.608], [3.455, 4.061, 24.293], [3.455, 5.499, 22.763], [8.703, 8.166, 23.864], [5.206, 2.916, 23.867], [3.456, 1.619, 24.237], [6.641, 4.519, 18.998], [1.7, 1.661, 22.287], [1.725, 8.803, 14.943], [8.516, 5.522, 15.614], [6.954, 10.754, 22.769], [8.732, 6.555, 20.197], [9.692, 2.814, 17.006], [7.35, 8.57, 16.783], [8.704, 2.915, 23.871], [4.727, 0.989, 18.378], [5.59, 5.414, 15.058], [6.958, 1.621, 24.245], [7.423, 1.664, 15.98], [1.994, 3.305, 18.819], [1.943, 6.657, 20.15], [7.298, 6.985, 14.292], [7.546, 3.569, 14.749], [6.94, 5.705, 20.586], [10.184, 2.871, 19.838], [9.46, 2.834, 14.264], [5.308, 9.298, 15.526], [3.686, 8.884, 14.159], [9.69, 6.036, 15.36], [5.934, 3.16, 13.414], [3.381, 5.59, 20.672], [10.25, 9.21, 14.362], [9.726, 6.988, 14.478], [0.358, 0.981, 12.922], [10.575, 4.374, 18.228], [10.481, 8.328, 16.765], [6.44, 1.847, 11.198], [5.387, 6.09, 17.64], [8.695, 0.673, 18.222], [1.86, 10.639, 11.719], [9.292, 10.61, 15.896], [2.625, 1.332, 14.897]]}, "notes_on_the_results": {"known_limit": "Where our DFT code holds a lanthanide's 4f shell in the core, it uses pslibrary's PAW files with an added f projector. That projector was set by agreement with VASP, so a repeat in VASP isn't wholly independent. "}, "run_times": ["melt and quench of 2 cells with the learned potential PET-MAD, 64 runs (165 atoms): 2,733 to 6,020 s each on 4 vCPUs (AMD EPYC).", "r²SCAN relaxation in our DFT code, 126 runs (165 atoms): 150 to 1,183 s each on 16 vCPUs (AMD EPYC, Intel Xeon).", "HSE06 single point in our DFT code, 4 runs (165 atoms): 540 to 1,807 s each on 16 vCPUs (AMD EPYC, Intel Xeon)."]}